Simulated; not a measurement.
{"formula": "Cu2SnTe3", "space_group": "Cc", "property": "plasma frequency and Fermi velocity", "method": {"name": "r²SCAN+rVV10", "program": "The DFT code and BoltzTraP2 26.3.1", "known_error": "In our tests on 28 metals, its plasma frequencies missed the measured ones by 13% in the median and were mostly too high, most of all in the magnets Fe and FeSn, at 1.7 and 2.6 times the measured."}, "notes": ["BoltzTraP2 interpolated the bands from 3681 irreducible k-points. The sums over the Fermi surface are at 300 K, without spin–orbit coupling. The plasma frequency is Drude's, unscreened. All electrons are taken to have one mean free path λ, which isn't calculated. Correlations that make electrons heavier are left out.", "The remaining notes are on the crystal's structure and ground state.", "r²SCAN+rVV10 puts Cu's and Ag's filled d levels too high, so such a compound's gap is typically 0.6 to 1.1 eV too narrow, and can close."], "caution": "Some of these results are doubtful; see the notes after them.", "values": {"plasma_frequency_eV": 0.67, "rms_fermi_velocity_1e5_m_per_s": 3.13, "resistivity_times_mean_free_path_1e-16_ohm_m2": 362, "lowest_plasma_frequency_eV": 0.48, "highest_plasma_frequency_eV": 0.88, "resistivity_times_mean_free_path_along_best_axis_1e-16_ohm_m2": 221, "resistivity_times_mean_free_path_along_worst_axis_1e-16_ohm_m2": 609}, "structure": {"cell": {"a": 7.46, "b": 12.897, "c": 7.471, "beta": 109.52}, "sites": [["Cu", "4a", 0, 0.0826, 0], ["Cu", "4a", 0.0153, 0.2475, 0.5025], ["Sn", "4a", 0.0205, 0.4102, 0.0179], ["Te", "4a", 0.3659, 0.0961, 0.1131], ["Te", "4a", 0.3764, 0.2636, 0.6412], ["Te", "4a", 0.415, 0.4162, 0.1385]], "relaxed_in": "r²SCAN+rVV10", "starting_structure": "a calculated one from the Materials Project"}, "ground_state": {"method": "r²SCAN+rVV10", "program": "dft", "energy_above_hull_meV_per_atom": 19, "magnetic_order": "none"}, "notes_on_the_results": {"notes": ["The plasma frequency is 0.88 eV at 12° from the normal to the ab plane, 0.58 at 12° from a and 0.48 along b, with a root mean square of 0.67. On their own k-mesh, these sums have 0.049 states per eV and atom at the Fermi level.", "The resistivity times λ is 221 × 10⁻¹⁶ Ω m² at 9° from the normal to the ab plane, 475 at 9° from a and 609 along b, with a harmonic mean of 362.", "In this method it has few carriers, whose number rests on a slight overlap of the bands, so these figures are only rough."]}, "run_times": {"this_property": ["r²SCAN+rVV10 single point with band energies, 13 runs (12 atoms, 135 k-points): from 37 s (bands at 77 k-points) to 2.2 min (bands at 920 k-points) on 16 vCPUs, summing to 18 min.", "BoltzTraP2, band interpolation and Boltzmann transport, 4 runs (12 atoms, 5 bands): from 2 s (77 irreducible k-points) to 6 s (1,241 irreducible k-points) on 4 vCPUs (Intel Xeon), summing to 13 s.", "BoltzTraP2, band interpolation and Boltzmann transport (12 atoms, 5 bands, 3,681 irreducible k-points): 30 s on 32 vCPUs (Intel Xeon).", "Together these used 5.2 vCPU-hours."]}}